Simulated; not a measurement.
{"formula": "Mg7Si8O22(O2)", "space_group": "C2/m", "property": "lattice thermal conductivity", "of": {"temperature_K": 300}, "method": {"name": "the phonons' Boltzmann equation with three-phonon, four-phonon and isotope scattering, and wave-like tunnelling between branches, on forces from r²SCAN", "program": "The DFT code, phono3py 4.13 and FourPhonon 1.3, with our own scripts for the force constants", "known_error": "Our test against measurement left out runs that failed such a check."}, "notes": ["The crystal is taken as perfectly ordered, and any mixing of its elements on one kind of site, as in a solid solution, would usually lower the conductivity, and greatly if their masses differ widely.", "An element's sites are numbered in the order in which the structure lists them.", "Wavevectors q are in the reciprocal axes of the conventional cell. After ≡ comes the shortest equivalent one.", "The remaining notes are on the crystal's structure and ground state.", "The gap in r²SCAN is typically 20 to 30% too narrow, by our tests."], "caution": "Some of these results are doubtful; see the notes after them.", "values": {"conductivity_W_per_m_K": null}, "structure": {"cell": {"a": 9.611, "b": 18.12, "c": 5.268, "beta": 100.28}, "sites": [["Mg", "2a", 0, 0, 0], ["Mg", "4g", 0, 0.1799, 0], ["Mg", "4h", 0, 0.0999, 0.5], ["Mg", "4h", 0, 0.2638, 0.5], ["Si", "8j", 0.2062, 0.3288, 0.2451], ["Si", "8j", 0.2179, 0.4155, 0.7543], ["O", "4i", 0.0673, 0, 0.6089], ["O", "4i", 0.3351, 0, 0.2918], ["O", "8j", 0.1119, 0.0896, 0.1893], ["O", "8j", 0.1178, 0.254, 0.2207], ["O", "8j", 0.1221, 0.1786, 0.7038], ["O", "8j", 0.1526, 0.3654, 0.5018], ["O", "8j", 0.157, 0.3822, -0.0025]], "relaxed_in": "r²SCAN", "starting_structure": "a calculated one from the Alexandria database"}, "ground_state": {"method": "r²SCAN", "program": "dft", "energy_above_hull_meV_per_atom": 50, "magnetic_order": "none"}, "notes_on_the_results": {"notes": ["The conductivity isn't settled, since the mesh of phonons is too coarse for it.", "The solution itself came to 4.32 W/(m K), as a mean over directions. That and the figures below may be far off, and count as no values. The force constants were fitted to the forces in 70 randomly displaced supercells, with Born charges found by perturbation theory with r²SCAN.", "By direction, the solution came to 2.79 W/(m K) along a, 3.00 along b and 7.59 along c, and its principal values are 2.29, 3.00 and 7.68. The lowest lies 7° from the normal to b and c.", "The heat capacity is 2.30 MJ/(m³ K). In displacements as large as classical thermal motion's, the cubic forces are 14% of the harmonic ones. The strongest bonds set that figure, which says little of a loosely held atom. Over all the modes, most of which carry little heat, the phonons' widths are on average 2.0% of their frequencies. Four-phonon collisions make 13% of the scattering of those that carry the heat.", "Half of the heat is carried by phonons below 101 cm⁻¹, and nine tenths below 305, in a spectrum that reaches 1178 and whose widest gap runs from 804 to 887. Half is carried by free paths of over 10.0 nm, in modes that hold 1.5% of the heat capacity. Half is carried by phonons that are faster than 3.9 km/s, and half by those that live longer than 2.5 ps. These medians follow whichever modes still carry the heat, so more scattering can raise them. Those figures are of the mean over directions. In the worst one, half of the heat is carried by modes that hold 0.56% of the heat capacity, and the carriers' velocities have a median component that way of 2.0 km/s, and their lifetimes a median of 3.5 ps. In the best, those are 1.2%, 3.8 km/s and 2.3 ps.", "By frequency, in steps of 50 cm⁻¹ from zero, the shares of the heat are 14, 34, 22, 8, 7, 5, 3, 2 and 1%, with 4% above 450. By branch, counted from the lowest at each wavevector, the first 6 carry 13, 25, 12, 5, 2 and 3%, and the other 111 together 40%.", "These are the 8 modes with the largest shares of the heat on this mesh of 126 wavevectors, each with its number of equivalent wavevectors, its frequency, speed and lifetime, and their joint share: branch 2 at q = (1/3, 0, −1/7), ×2, 63 cm⁻¹, 4.7 km/s, 27 ps, 5.4%; branch 2 at q = (1/3, 1/3, −1/7), ×4, 70 cm⁻¹, 4.5 km/s, 11 ps, 3.2%; branch 3 at q = (1/3, 0, 0), ×2, 74 cm⁻¹, 5.6 km/s, 8.7 ps, 2.9%; branch 2 at q = (0, 0, 1/7), ×2, 47 cm⁻¹, 5.3 km/s, 12 ps, 2.7%; branch 1 at q = (0, 0, 1/7), ×2, 39 cm⁻¹, 4.8 km/s, 13 ps, 2.5%; branch 1 at q = (0, 1/3, 1/7), ×4, 43 cm⁻¹, 4.1 km/s, 11 ps, 2.4%; branch 3 at q = (0, 1/3, 0), ×2, 51 cm⁻¹, 8.1 km/s, 7.1 ps, 2.1%; branch 2 at q = (0, 1/3, 0), ×2, 31 cm⁻¹, 4.8 km/s, 20 ps, 2.0%. The modes nearest Γ also stand for the longer waves that the mesh misses, so their shares, and those of the lowest frequencies, depend on the mesh.", "It would be 15% higher without four-phonon scattering, 1% higher with one isotope of each element, and 2% lower by relaxation times, which treat every collision as resisting the flow. Tunnelling between modes gives 20% of it, or 0.88 W/(m K), which is left out of the shares of the heat above. Our own correction for the longest sound waves, which phono3py's mesh samples poorly, gives 11% of the conductivity. In grains of 100 nm, whose walls scatter every phonon, it is 3.70 W/(m K), or 86% as much. That includes 0.89 W/(m K) of tunnelling, which was calculated again with the walls' scattering added to the modes' widths. Of the heat in those grains, tunnelling aside, half is carried below 123 cm⁻¹ and nine tenths below 339, and the lowest three branches carry 42%. With tunnelling, the conductivity within such a grain is 2.28 W/(m K) along a, 2.68 along b and 6.41 along c. Tunnelling isn't calculated again for the mean values without four-phonon scattering and with one isotope of each element, but is held at 0.88 W/(m K).", "By the fitted force constants, the lowest optical mode at Γ is 79 cm⁻¹, with 75% of its kinetic energy on O (41% on O7 and 27% on O6) and 22% on Si (11% on Si2 and 11% on Si1); and the lowest mode of the waves that double the cell, at the zone-boundary point q = (1, 0, 0) ≡ (0, 1, 0), is 37 cm⁻¹, with 51% of its kinetic energy on O (15% on O4 and 13% on O6), 28% on Si (19% on Si1) and 21% on Mg (13% on Mg4). Under 40 cm⁻¹ the fit can be off by tens of cm⁻¹, and can hide a weak instability. A mode can be low because its atoms are heavy, so these shares needn't show which atom is held most loosely.", "A separate calculation of its harmonic spectrum, by frozen waves, found no imaginary mode at its own wavevectors."]}, "run_times": {"this_property": ["Drawing of randomly displaced supercells: 5 s on 4 vCPUs (AMD EPYC).", "r²SCAN single point, 74 runs: from 10 s (117 atoms, 4 k-points) to 52 s (195 atoms, 6 k-points) on 16 vCPUs (AMD EPYC), summing to 24 min.", "r²SCAN DFPT permittivity and Born charges with their ground state (39 atoms, 24 k-points, further k-points of its own for the field's response): 20 s on 16 vCPUs (AMD EPYC).", "phono3py and FourPhonon, phonon Boltzmann transport with three-phonon scattering and randomly sampled four-phonon processes, after a fit of force constants to given forces (39 atoms, 126 three-phonon q-points): 19 min on 16 vCPUs (AMD EPYC).", "Together these used 12 vCPU-hours."]}}